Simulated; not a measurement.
{"formula": "Ca2Sn2Se5", "space_group": "Cmc2_1", "property": "spin–orbit splittings at the band edges", "method": {"name": "r²SCAN with spin–orbit coupling", "program": "dft", "known_error": "In our tests on 11 semiconductors with no atom heavier than tellurium, r²SCAN's split-off energies were typically 5% under the measured ones (in Carrier and Wei, arXiv:cond-mat/0403409), while its gaps are usually too narrow, and its spin splittings have had only one test against measurement (Sakano et al., arXiv:1205.3005)."}, "notes": ["The bands, and so the gap, were made self-consistent with spin–orbit coupling, with no atom moved.", "Coordinates of k are in the reciprocal axes of the conventional cell."], "caution": "Some of these results are doubtful; see the notes after them.", "values": {"r²SCAN_gap_without_the_coupling_eV": 0.14, "r²SCAN_gap_with_the_coupling_eV": 0.14, "valence_top_at": "near k = (0.18, 0.99, 0)", "conduction_bottom_at": "near k = (0.01, 0.01, 0)", "valence_spin_splitting_meV": 8, "conduction_spin_splitting_meV": 8, "conduction_spin_splitting_coefficient_α_eV_Å": 0.37}, "structure": {"cell": {"a": 4.035, "b": 19.067, "c": 12.669}, "sites": [["Ca", "4a", 0, 0.1253, 0], ["Ca", "4a", 0, 0.1376, 0.3435], ["Sn", "4a", 0, 0.2086, 0.6357], ["Sn", "4a", 0, 0.4529, 0.2449], ["Se", "4a", 0, 0.0281, 0.6182], ["Se", "4a", 0, 0.2833, 0.9807], ["Se", "4a", 0, 0.334, 0.3321], ["Se", "4a", 0, 0.3507, 0.6672], ["Se", "4a", 0, 0.4732, 0.9068]], "relaxed_in": "r²SCAN+rVV10", "starting_structure": "a calculated one from the Open Quantum Materials Database"}, "ground_state": {"method": "r²SCAN+rVV10", "program": "dft", "energy_above_hull_meV_per_atom": 96, "magnetic_order": "none"}, "notes_on_the_results": {"notes": ["r²SCAN's gap with the coupling, 0.14 eV, is well under HSE06's with spin–orbit coupling, 0.43, which can make the spin splittings many times too large.", "Without the coupling, neither edge is a threefold level that lies clear of the other bands, so no split-off energy is given.", "Spins at the valence edge: the band's two branches lie 7.5 meV apart. The edge is a valley away from the k-points at which time reversal makes them meet, so it has no linear coefficient.", "Spins at the conduction edge: the band's two branches lie 7.9 meV apart. The edge lies 0.011 Å⁻¹ from Γ, where time reversal makes them meet, and under 1 meV lower than the band there. Near Γ they part by 2αk, with a linear coefficient α of 0.37 eV Å along [1 0 0] and next to nothing across it. The spins keep mostly to one axis, along [0 1 0]. Their component along it makes up 99% of their squared length, with each direction of k weighted by its splitting squared. Rashba's pattern makes up 59% of the spins' squared length, with the same weights.", "The remaining notes are on the crystal's structure and ground state.", "In r²SCAN+rVV10, a gap as narrow as this crystal's is often half the real one, or less."]}, "run_times": {"this_property": ["r²SCAN single point, 2 runs (18 atoms): 36 s (20 k-points) and 95 s (80 k-points) on 4 vCPUs (Intel Xeon).", "r²SCAN single point with band energies, 2 runs (18 atoms, 80 k-points): 35 s (bands at 11 k-points) and 64 s (bands at 69 k-points) on 16 vCPUs (Intel Xeon).", "r²SCAN+SOC single point with band energies (18 atoms, 40 k-points, with a search for the band edges over many further k-points): 2.6 min on 16 vCPUs (Intel Xeon).", "Together these used 76 vCPU-minutes."]}}